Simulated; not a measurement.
{"formula": "HfTi2Mo", "space_group": "Immm", "property": "orbital make-up of the electronic states", "method": {"name": "r²SCAN, with Löwdin's projections of the states", "program": "our DFT code", "known_error": "In our tests on 61 crystals, our DFT code and VASP agreed within 0.05 eV on a centre and 1 point on a share nine times in ten, but another choice of orbitals often changes a share by 10 to 60% of itself, and typically moves a centre by 0.1 eV, or by 0.3 for an early metal's d and 0.7 for a metal's p."}, "notes": ["Our DFT code projects the states on free atoms' orbitals, made orthogonal by Löwdin's method, and our own script averages over energy, so counts and shares are approximate.", "A shell's centre is the mean energy of the middle 80% of its filled states, over all its element's atoms, and its marks are the means around their 10% and 90% points. Its count includes its share of the bonds, so a formally empty shell has one too.", "Energies are from the Fermi level, and states are counted down to −17 eV. A shell may have gaps between its marks, so its centre is a mean and needn't be a level. Weight in a distant band can pull a mark far out, and the centre too.", "Densities of states are of both spins, and are converged to about 5%, except beside narrow peaks and in dips. Those at the Fermi level are averaged over about 0.1 eV, so beside a steep edge they take in its tail.", "The rest of the states lies in shells that aren't named, such as most elements' outer s, or in no orbital, as between the atoms. Most metals' empty p shells aren't projected on, so their neighbours' counts and shares take in part of that weight.", "These states are calculated without spin–orbit coupling, which would split Hf 5d."], "structure": {"cell": {"a": 3.247, "b": 4.717, "c": 9.368}, "sites": [["Hf", "2a", 0, 0, 0], ["Ti", "4j", 0.5, 0, 0.2804], ["Mo", "2c", 0.5, 0.5, 0]], "relaxed_in": "r²SCAN", "starting_structure": "a calculated one from the Alexandria database"}, "values": {"filled_shells": {"Hf 5d": {"electrons_per_atom": 3.0, "centre_eV": -1.62, "lower_mark_eV": -3.1, "upper_mark_eV": -0.4}, "Ti 3d": {"electrons_per_atom": 2.8, "centre_eV": -1.24, "lower_mark_eV": -2.8, "upper_mark_eV": -0.3}, "Mo 4d": {"electrons_per_atom": 5.6, "centre_eV": -1.62, "lower_mark_eV": -3.1, "upper_mark_eV": -0.6}}, "states_at_the_fermi_level_per_eV_per_atom": 1.0, "mean_states_per_eV_per_atom_in_ranges_from_the_fermi_level": {"−1.5 to 0 eV": 1.5, "−0.3 to 0 eV": 1.03, "0 to 0.3 eV": 1.1, "0 to 1.5 eV": 0.86}, "shares_at_the_fermi_level_percent": {"Ti 3d": 53, "Hf 5d": 17, "Mo 4d": 13, "the rest": 16}, "states_at_the_fermi_level_per_eV_per_atom_of_its_element": {"Hf 5d": 0.69, "Ti 3d": 1.07, "Mo 4d": 0.52}}, "ground_state": {"method": "r²SCAN", "program": "our DFT code", "energy_above_hull_meV_per_atom": 19, "magnetic_order": "none"}, "notes_on_the_results": {"notes": ["Within 1.5 eV of the Fermi level the density of states, per eV and atom and averaged over about 0.1 eV, is highest (2.13) at −0.85 eV. It stays above half of that from −1.38 to −0.18 eV. Within 1.5 eV of the Fermi level it is lowest (0.55) at +1.25 eV."]}, "run_times": {"this_property": ["Our DFT code, r²SCAN single point with density of states (4 atoms, 12×12×12 k-mesh, 21×21×21 k-mesh for the density of states): 23 s on 16 vCPUs (AMD EPYC)."]}}